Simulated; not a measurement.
{"material": "amorphous Hf₃₇La₃₁Al₂₅Ba₇ oxide", "nominal_atomic_percent": {"Al": 9.43, "Ba": 2.64, "Hf": 13.96, "La": 11.7, "O": 62.26}, "how_its_cells_were_made": "The learned potential PET-MAD-S 1.6 cooled 6 melts of about 101 atoms (starting temperature 4200 to 4500 K) at 93 to 99 K/ps, with its pressure corrected to DFT's, to 45% of their starting temperature, and then to 300 K in a few ps. VASP, in r²SCAN+rVV10 without spin, then relaxed each glass's atoms and volume at 0 K. Springs kept the hot anions from pairing. So fast a quench leaves more disorder than a real glass has, and the composition may really crystallise or unmix.", "cells": 6, "density": {"method": "The volume that VASP's r²SCAN+rVV10 gave after the learned potential's quench.", "known_error": "It was 4% from the measured density (root mean square) in 45 oxide glasses and dense films.", "g_per_cm3": 6.77}, "thermal_conductivity": {"method": "Calculated by the harmonic theory of Allen and Feldman, in r²SCAN+rVV10 without spin, by our plane-wave PAW DFT code. That relaxed each cell's atoms again at its volume, to 0.003 eV/Å, and found its force constants by perturbation theory, at 500 eV and Γ. They were interpolated to 4×4×4 wavevectors, with the long-ranged forces of the Born charges. A mode's diffusivity sums its couplings to the others by the heat flux, and we gave that sum's delta function a Gaussian's standard deviation of 1 to 1.1 meV, which is four spacings of the lower half of the modes. The modes have Bose–Einstein statistics, and the structure is frozen at every temperature. Anharmonicity, the long free paths of sound waves, any electrons' heat and a film's interfaces are left out.", "known_error": "It usually reads low, and it failed its check on films. For about 55 bulk oxide glasses at room temperature, it gave a median 0.8 of the measured value, and 0.65 to 1.1 for eight in ten. About a quarter of those were measured as diffusivities, which we multiplied by our own heat capacities. For 19 oxide and nitride films the median was 0.8 too, but that range was 0.5 to 1.6, and it predicted the changes between one laboratory's films no better than assuming none. In–Zn and In–Ga–Zn oxides read 0.45 to 0.75, and no oxide of Hf or Zr could be checked. Other temperatures are nearly unchecked, and the cold values can be much lower still, as Si₃N₄'s was at 100 K.", "numerical_tests": "In tests on three to fourteen oxide cells each, other k-points, a higher cutoff or HSE06 moved the value at 300 K by under 2%. Twice the atoms moved Al₂O₃'s by 2%, and SiO₂'s by −1 ± 8%. VASP's force constants, with our own sum, agreed within 3% in two cells.", "cautions": ["Some of these results are doubtful; see the notes after them."], "at_300_k_w_per_m_k": 0.722, "its_standard_error_over_the_cells": 0.02, "by_cell_at_300_k_w_per_m_k": {"1": 0.8, "2": 0.666, "3": 0.735, "4": 0.716, "5": 0.706, "6": 0.711}, "thermal_diffusivity_at_300_k_mm2_per_s": 0.319, "by_temperature_w_per_m_k": {"100 K": 0.372, "150 K": 0.505, "200 K": 0.603, "250 K": 0.673, "300 K": 0.722, "400 K": 0.783, "500 K": 0.817, "600 K": 0.837}, "notes_on_the_results": {"cautions": ["In cell 1, some interpolated modes away from Γ are imaginary, and are left out."]}}, "minimum_thermal_conductivity": {"method": "Cahill and Pohl's formula, for comparison, with the speeds of sound from Voigt's averages of VASP's r²SCAN+rVV10 elastic constants. For those a learned potential proposed how the ions follow a strain.", "known_error": "For about 75 oxides and nitrides, the value at 300 K was a median 1.0 times the measured one, and 0.7 to 1.6 for eight in ten. Such cells' Young's moduli average about a fifth under the measured ones, so the speeds are probably a tenth low.", "longitudinal_and_transverse_speeds_km_per_s": [4.7, 2.4], "at_300_k_w_per_m_k": 0.83, "at_high_temperature_w_per_m_k": 0.91}, "thermodynamics": {"method": "Our harmonic sums over the same r²SCAN+rVV10 modes of our DFT code, at constant volume.", "known_error": "They weren't checked against measurements. They leave out anharmonicity, expansion, the glass transition and the configurational entropy.", "heat_capacity_j_per_g_k": {"100 K": 0.149, "150 K": 0.216, "200 K": 0.267, "250 K": 0.306, "300 K": 0.334, "400 K": 0.37, "500 K": 0.39, "600 K": 0.403}, "vibrational_entropy_at_300_k_j_per_k_and_mole_of_atoms": 21.5, "zero_point_energy_mev_per_atom": 65.6}, "vibrations": {"method": "Our sums over the same harmonic r²SCAN+rVV10 modes and Allen–Feldman diffusivities of our DFT code, with the cells pooled. A participation ratio is 1 where all atoms share a mode's energy equally.", "known_error": "They weren't checked against measurements. In four cells of various glasses, VASP's wavenumbers agreed within about 5 cm⁻¹ (root mean square). So small a cell describes the lowest band poorly, and overstates a localised mode's participation ratio.", "columns": ["per cent of the modes", "their mean diffusivity in mm²/s", "per cent of the conductivity at 300 K", "their mean participation ratio at Γ", "per cent of the infrared intensity at Γ, by the Born charges of every cell"], "by_wavenumber_per_cm": {"0 to 50": [2.6, 0.693, 7.5, 0.16, 0.3], "50 to 100": [9.5, 0.452, 17.4, 0.22, 1.4], "100 to 150": [10.4, 0.356, 14.7, 0.26, 2.9], "150 to 200": [8.8, 0.27, 9.2, 0.34, 5.4], "200 to 250": [7.8, 0.244, 7.1, 0.37, 8.3], "250 to 300": [7.5, 0.28, 7.4, 0.38, 10.8], "300 to 350": [7.6, 0.298, 7.5, 0.36, 12.4], "350 to 400": [6.8, 0.319, 6.8, 0.35, 10.0], "400 to 450": [6.7, 0.307, 6.0, 0.34, 8.0], "450 to 500": [6.2, 0.304, 5.1, 0.32, 8.4], "500 to 550": [5.5, 0.271, 3.7, 0.28, 7.3], "550 to 600": [4.6, 0.261, 2.7, 0.26, 6.3], "600 to 650": [3.7, 0.258, 2.0, 0.24, 4.6], "650 to 700": [3.4, 0.208, 1.3, 0.22, 3.8], "700 to 750": [3.2, 0.174, 0.9, 0.17, 3.3], "750 to 800": [2.7, 0.15, 0.6, 0.12, 2.8], "800 to 850": [1.8, 0.104, 0.2, 0.07, 2.1], "850 to 900": [0.8, 0.075, 0.1, 0.04, 1.3], "900 to 950": [0.2, 0.022, 0.0, 0.03, 0.3], "950 to 1000": [0.2, 0.01, 0.0, 0.02, 0.3]}}, "dielectric_response": {"method": "Perturbation theory in r²SCAN+rVV10 by our DFT code, on a shifted 2×2×2 mesh, with the ions' part from the harmonic modes at Γ. One soft mode can dominate that part in a cell, so these are medians over every cell.", "known_error": "These weren't themselves checked against measurements. In 356 oxide cells both constants were a median 2% above those of a method in VASP, whose static constant erred by about 25% against measured oxides. That one was 1.6 to 1.8 times too high for five of nine films with much La or Zr, and only 0.4 to 0.6 of the four highest measured constants, those of Nb₂O₅, SrTa₂O₆, LaLuO₃ and a bismuth borate.", "electronic_dielectric_constant": 3.86, "static_dielectric_constant": 19.5, "mean_born_charges_e": {"Al": 2.79, "Ba": 2.8, "Hf": 4.7, "La": 4.12, "O": -2.38}}, "run_times": ["r²SCAN+rVV10 relaxation, perturbation theory with a field and Allen–Feldman sums in our DFT code, 6 runs (98 to 103 atoms): 661 to 844 s each on 16 vCPUs (AMD EPYC)."]}